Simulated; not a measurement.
{"formula": "Be2TeSe", "space_group": "I-42d", "property": "point defect", "of": {"defect": "Te on Se's site"}, "method": {"name": "DD-RSH-CAM supercell at one k-point, with the atoms held where r²SCAN left them after a search in PBEsol, and corrected for its size", "program": "VASP 6.6.1, with our DFT code for the band gap and the permittivities, and pydefect 0.10.1 for the correction"}, "notes": ["An electron that might trap itself beside it wasn't sought. Only the nearest neighbours are listed, so longer bonds may be left out.", "The remaining notes are on the crystal's structure and ground state.", "The gap in r²SCAN is typically 20 to 30% too narrow, by our tests.", "With spin–orbit coupling a gap in r²SCAN is usually too narrow, so it needn't be nearer the real one than the gap without."], "structure": {"cell": {"a": 5.412, "c": 10.811}, "sites": [["Be", "8d", 0.2779, 0.25, 0.125], ["Te", "4a", 0, 0, 0], ["Se", "4b", 0, 0, 0.5]], "relaxed_in": "r²SCAN", "starting_structure": "a calculated one from the Alexandria database"}, "values": {"host_band_gap_eV": 3.27, "stable_charges": [0], "transition_levels": []}, "ground_state": {"method": "r²SCAN", "program": "our DFT code", "energy_above_hull_meV_per_atom": 28, "magnetic_order": "none"}, "notes_on_the_results": {"notes": ["Charges from +2 to −2 were calculated, in a supercell of 48 atoms whose images lie 10.1 Å apart. There, at one mean-value k-point, away from Γ, VASP relaxed 13 defect structures with PBEsol, and then, with r²SCAN, the best at each charge that the defect held. A relaxation stops, often at its first step in the second functional, once it is predicted to gain under 4 meV more in the first or 8 meV in the second, and that gain is counted. One that runs out of steps may have up to 50 meV left. The size correction (after Kumagai and Oba) uses a static permittivity of 8.0.", "VASP then ran DD-RSH-CAM on one of the defect's structures and on the perfect cell, with the atoms held. Those are the states that were stable in r²SCAN or might become so, and the hybrid hasn't tested any other charge. The valence-band top is the perfect cell's highest level, moved by r²SCAN's step from its k-point to the true top, and the gap of 3.3 eV is DD-RSH-CAM's by our DFT code. These values leave out spin–orbit coupling, which narrows the ground state's gap by 0.19 eV. DD-RSH-CAM's share of exact exchange falls from 100% at short range to 16% at long range, which is the inverse of the crystal's electronic permittivity, and is half way between at 0.4 Å.", "The defect is neutral at every Fermi level, with no level found in the gap. No positive state was found to be stable in the gap. No negative state was found to be stable in the gap.", "Counting from the valence-band top, the study from r²SCAN's energies, in HSE06's gap of 3.0 eV, has no level in the gap.", "At a charge of 0, it has 4 Be at 2.40 Å, where Se had 4 Be at 2.26 Å."], "on_the_method": {"known_error": "This sort of defect wasn't checked systematically, but donors' levels deeper than 0.1 eV were 0.4 eV from measured ones on average, and anion vacancies' 0.2 eV."}}, "run_times": {"this_property": ["Our DFT code, r²SCAN DFPT permittivity and Born charges with their ground state (8 atoms, 5×5×5 k-mesh, further k-points of its own for the field's response): 13 s on 16 vCPUs (AMD EPYC).", "Our DFT code, RPA@r²SCAN dielectric matrix at one q-point with its ground state (8 atoms, 4 k-points, 661 empty bands, 150 eV screening cutoff): 12 s on 16 vCPUs (AMD EPYC).", "Our DFT code, DD-RSH-CAM single point (8 atoms, 75 k-points): 25 s on 16 vCPUs (AMD EPYC).", "Our DFT code, DD-RSH-CAM's screened stand-in single point with band energies (8 atoms, 75 k-points, bands at 1 k-point): 36 s on 16 vCPUs (AMD EPYC).", "Our DFT code, r²SCAN single point (8 atoms, 75 k-points): 6 s on 4 vCPUs (Intel Xeon Platinum 8375C).", "Our DFT code, HSE06 single point with band energies (8 atoms, 75 k-points, bands at 1 k-point): 41 s on 16 vCPUs (AMD EPYC).", "Our DFT code, r²SCAN single point with band energies (8 atoms, 147 k-points, bands at 4 k-points): 9 s on 4 vCPUs (AMD EPYC).", "Our DFT code, r²SCAN DFPT Γ-point phonons, permittivity and Born charges with their ground state (8 atoms, 5×5×5 k-mesh, further k-points of its own for the field's response): 16 s on 16 vCPUs (AMD EPYC).", "pydefect, finite-size charge corrections, 11 runs: 2 to 3 s each on 4 vCPUs (AMD EPYC), summing to 23 s.", "Its runs, timed or not, include those on the perfect crystal, and the semilocal search for the defect's structures."]}}